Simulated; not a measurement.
{"formula": "Y4GeSb2Te", "space_group": "P2/m", "property": "plasma frequency and Fermi velocity", "method": {"name": "r²SCAN+rVV10", "program": "The DFT code and BoltzTraP2 26.3.1", "known_error": "In our tests on 28 metals, its plasma frequencies missed the measured ones by 13% in the median and were mostly too high, most of all in the magnets Fe and FeSn, at 1.7 and 2.6 times the measured."}, "notes": ["BoltzTraP2 interpolated the bands from 686 irreducible k-points. The sums over the Fermi surface are at 300 K, without spin–orbit coupling. The plasma frequency is Drude's, unscreened. All electrons are taken to have one mean free path λ, which isn't calculated. Correlations that make electrons heavier are left out."], "values": {"plasma_frequency_eV": 1.99, "rms_fermi_velocity_1e5_m_per_s": 5.43, "resistivity_times_mean_free_path_1e-16_ohm_m2": 71.3, "lowest_plasma_frequency_eV": 1.84, "highest_plasma_frequency_eV": 2.26, "resistivity_times_mean_free_path_along_best_axis_1e-16_ohm_m2": 62.9, "resistivity_times_mean_free_path_along_worst_axis_1e-16_ohm_m2": 76.9}, "structure": {"cell": {"a": 7.457, "b": 4.31, "c": 7.486, "beta": 109.26}, "sites": [["Y", "2m", 0.2476, 0, 0.7653], ["Y", "2n", 0.2389, 0.5, 0.2345], ["Ge", "1a", 0, 0, 0], ["Sb", "1e", 0.5, 0.5, 0], ["Sb", "1g", 0.5, 0, 0.5], ["Te", "1f", 0, 0.5, 0.5]], "relaxed_in": "r²SCAN+rVV10", "starting_structure": "a calculated one from the Alexandria database"}, "ground_state": {"method": "r²SCAN+rVV10", "program": "dft", "energy_above_hull_meV_per_atom": 33, "magnetic_order": "none"}, "notes_on_the_results": {"notes": ["The plasma frequency is 2.26 eV along [10−1], 1.85 along b and 1.84 along [101], with a root mean square of 1.99. On their own k-mesh, these sums have 0.15 states per eV and atom at the Fermi level.", "The resistivity times λ is 62.9 × 10⁻¹⁶ Ω m² along [10−1], 75.8 along b and 76.9 along [101], with a harmonic mean of 71.3."]}, "run_times": {"this_property": ["r²SCAN+rVV10 single point with band energies, 5 runs (8 atoms, 224 k-points): from 13 s (bands at 100 k-points) to 22 s (bands at 686 k-points) on 16 vCPUs (AMD EPYC), summing to 80 s.", "BoltzTraP2, band interpolation and Boltzmann transport, 3 runs (8 atoms, 5 bands): from 3 s (100 irreducible k-points) to 3 s (686 irreducible k-points) on 4 vCPUs (AMD EPYC), summing to 9 s.", "Together these used 22 vCPU-minutes."]}}